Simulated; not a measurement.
{"formula": "HfZrON2", "space_group": "I4mm", "property": "Pockels effect", "method": {"name": "r²SCAN perturbation theory for χ⁽²⁾, the Raman tensors, the Born charges and the vibrations at Γ, in a clamped cell at 0 K and at low optical frequency", "program": "The DFT code, with our own scripts for combining those by Veithen, Gonze and Ghosez's formula", "known_error": "In our tests on ten bulk crystals with gaps over 1.5 eV in r²SCAN, a main entry was typically 16% from the measured one and 0.6 to 1.3 times it, but three or four times off against films of AlN and GaN, and other entries were rougher."}, "notes": ["r is in Voigt's notation, with x, y and z along a, b and c. Symmetry gives the entries that aren't listed, and all change sign in the inverted crystal.", "Each largest value is over all polarisations of the light and directions of the field. The field's sense, which isn't given, is the one that makes r positive, and its parts' signs follow that.", "A field E changes the refractive index n by −n³rE/2.", "The values leave out spin–orbit coupling.", "The remaining notes are on the crystal's structure and ground state.", "The gap in r²SCAN is typically 20 to 30% too narrow, by our tests."], "values": {"largest_r_pm_per_V": 1.3, "largest_n3r_pm_per_V": 13.6, "largest_n3r_over_the_permittivity_along_the_field_pm_per_V": 0.92, "of_the_largest_r": {"light_polarised": "at θ = 44° from z, at any φ", "field": "at θ = 83° from z and at the light's φ plus 180°", "electrons_part_pm_per_V": 0.5, "ions_part_pm_per_V": 0.8, "clamped_permittivity_along_the_field": 16.0, "vibrations_that_give_most": [{"frequency_cm-1": 433, "part_pm_per_V": 0.73, "kinetic_energy": "87% on N"}]}, "of_the_largest_n3r": {"light_polarised": "at θ = 52° from z, at any φ", "field": "at θ = 89° from z and at the light's φ", "refractive_index": 2.218, "r_pm_per_V": 1.25, "electrons_part_pm_per_V": 0.47, "ions_part_pm_per_V": 0.77, "vibrations_that_give_most": [{"frequency_cm-1": 433, "part_pm_per_V": 0.71, "kinetic_energy": "87% on N"}]}, "of_the_largest_n3r_over_the_permittivity": {"light_polarised": "at θ = 67° from z, at any φ", "field": "at θ = 33° from z and at the light's φ", "refractive_index": 2.311, "r_pm_per_V": 0.73, "electrons_part_pm_per_V": 0.37, "ions_part_pm_per_V": 0.36, "clamped_permittivity_along_the_field": 9.76, "vibrations_that_give_most": [{"frequency_cm-1": 433, "part_pm_per_V": 0.29, "kinetic_energy": "87% on N"}, {"frequency_cm-1": 777, "part_pm_per_V": 0.18, "kinetic_energy": "93% on O"}]}, "r_pm_per_V": {"r51": -1.29, "r33": 0.69, "r13": -0.44}, "electrons_parts_pm_per_V": {"r51": -0.49, "r33": 0.53, "r13": -0.35}, "ions_parts_pm_per_V": {"r51": -0.8, "r33": 0.16, "r13": -0.09}, "refractive_indices_for_light_polarised": {"across c": 2.381, "along c": 2.005}}, "structure": {"cell": {"a": 4.001, "c": 10.955}, "sites": [["Hf", "2a", 0, 0, 0], ["Zr", "2a", 0, 0, 0.3565], ["O", "2a", 0, 0, 0.1773], ["N", "4b", 0, 0.5, 0.4302]], "relaxed_in": "r²SCAN", "starting_structure": "a calculated one from the Open Quantum Materials Database"}, "ground_state": {"method": "r²SCAN", "program": "dft", "energy_above_hull_meV_per_atom": 50, "magnetic_order": "none"}, "notes_on_the_results": {"notes": ["The electrons' response keeps r²SCAN's own gap, which is about 2.2 eV on its k-mesh, though a mesh can miss the band edges. The cell is clamped, as above its acoustic resonances, so the part that a piezoelectric strain adds is left out.", "The remaining notes are on the crystal's structure and ground state.", "The crystal's relaxation began in space group Cm with 5 atoms in the primitive cell, and ended within 0.03 Å of the higher symmetry of space group I4mm."]}, "run_times": {"this_property": ["r²SCAN DFPT Raman tensors and χ⁽²⁾ with their ground state (5 atoms, 6×6×6 k-mesh, 8×8×8 k-mesh for the density and further k-points of its own for the field's response): 59 s on 16 vCPUs (Intel Xeon).", "r²SCAN DFPT Γ-point phonons, permittivity and Born charges with their ground state (5 atoms, 200 k-points, further k-points of its own for the field's response): 35 s on 4 vCPUs (AMD EPYC).", "Together these used 18 vCPU-minutes."]}}